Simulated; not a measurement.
{"formula": "YCu2Sn", "space_group": "P6_3/mmc", "property": "Mössbauer parameters", "of": {"nucleus": "119Sn"}, "method": {"name": "r²SCAN", "program": "dft", "known_error": "In our tests its isomer shifts missed 27 measured ones by 0.12 mm/s on average, and its splittings were typically a quarter off, and too large for tin(II)."}, "notes": ["The parameters are for atoms at rest. Velocities are for the γ ray of 23.87 keV. The splitting has the sign of eQVzz, for the excited level's tabulated quadrupole moment Q of −132 mb (Stone, IAEA, INDC(NDS)-0833, 2021).", "The isomer shift is against CaSnO₃ or SnO₂, from the density at the nucleus by a straight line that is fitted to the measured shifts of 27 sites. How well it ranks similar crystals hasn't been tested.", "Spin–orbit coupling is left out, which can move the gradients at and beside Sn. In our tests it moved some heavy elements' by next to nothing, and Bi's in Bi₂Se₃ by over half."], "structure": {"cell": {"a": 4.42, "c": 8.779}, "sites": [["Y", "2c", "1/3", "2/3", 0.25], ["Cu", "4f", "1/3", "2/3", 0.5985], ["Sn", "2a", 0, 0, 0]], "relaxed_in": "r²SCAN", "starting_structure": "a calculated one from the Alexandria database"}, "values": {"sites": {"Sn": {"isomer_shift_mm_per_s": 1.55, "quadrupole_splitting_mm_per_s": -0.21, "Vzz_1e21_V_per_m2": 2.59, "asymmetry": 0, "Vzz_axis": "along c"}}}, "ground_state": {"method": "r²SCAN", "program": "dft", "energy_above_hull_meV_per_atom": 78, "magnetic_order": "none"}, "notes_on_the_results": {"notes": ["By Löwdin's projections, Sn's valence shell holds 1.39 s and 3.41 p electrons, of which the p orbital along the axis of Vzz holds 1.09 electrons, and the two across it 1.16 each on average. These counts move charge from anions to cations, so they compare only between sites with like neighbours, and to about 0.03 electron. In our tests an imbalance of under 0.2 electron followed the gradient poorly. In a few test crystals an s electron was worth about +3.6 mm/s of shift, and a p electron −0.4."]}, "run_times": {"this_property": ["r²SCAN single point with electric field gradients (8 atoms, 3,610 k-points): 12 s on 16 vCPUs (AMD EPYC).", "r²SCAN single point with electric field gradients (8 atoms, 1,800 k-points): 57 s on 4 vCPUs (Intel Xeon).", "r²SCAN single point (8 atoms, 726 k-points): 43 s on 4 vCPUs (Intel Xeon).", "Together these used 9.9 vCPU-minutes."]}}